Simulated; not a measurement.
{"formula": "SiP", "space_group": "Cmc2_1", "property": "relaxed structure and ground state", "method": {"name": "r²SCANh", "program": "dft", "in_general": "The crystal is relaxed with density functional theory in a plane-wave PAW code, using r²SCANh, a hybrid of r²SCAN with a tenth of exact exchange, with spin. DFT starts from a learned potential's guess (PET-MAD or PET-OMat) where that lies near the starting structure, and from the starting structure too where the guess goes far. A few collinear magnetic orders are tried wherever a moment survives, and the relaxation keeps the starting symmetry unless such an order lowers it. All this is at 0 K, for perfectly ordered crystals, without zero-point energy, spin–orbit coupling, a Hubbard U or long-range dispersion forces. Here r²SCAN relaxes each crystal first and searches its magnetic orders. r²SCANh then relaxes it again on a coarser k-mesh, and its energy is corrected to the usual mesh by the change that r²SCAN shows between the two. That leaves an error of about 2 meV per atom in an insulator, and up to 20 in a metal. Where both functionals give a crystal no moments and a gap of over 0.15 eV, and r²SCAN shows that the coarser mesh displaces its structure, that is corrected in the same way."}, "values": {"volume_Å3_per_atom": 21.82, "density_g_per_cm3": 2.25, "formation_energy_eV_per_atom": -0.188, "band_gap_eV": 2.17, "least_direct_gap_eV": 2.27, "magnetic_order": "none"}, "structure": {"cell": {"a": 3.518, "b": 20.501, "c": 14.521}, "sites": [["Si", "4a", 0, 0.0597, 0], ["Si", "4a", 0, 0.1706, 0.0398], ["Si", "4a", 0, 0.2022, 0.6078], ["Si", "4a", 0, 0.2053, 0.4468], ["Si", "4a", 0, 0.4325, 0.9322], ["Si", "4a", 0, 0.4355, 0.0932], ["P", "4a", 0, 0.0007, 0.6329], ["P", "4a", 0, 0.1141, 0.3596], ["P", "4a", 0, 0.231, 0.907], ["P", "4a", 0, 0.3106, 0.6354], ["P", "4a", 0, 0.3443, 0.1804], ["P", "4a", 0, 0.4592, 0.4044]], "relaxed_in": "r²SCANh", "starting_structure": "a measured one from the Crystallography Open Database", "before_relaxation": {"space_group": "Cmc2_1", "cell": {"a": 3.526, "b": 20.563, "c": 13.666}, "sites": [["Si", "4a", 0, 0.06, 0], ["Si", "4a", 0, 0.1707, 0.0422], ["Si", "4a", 0, 0.2019, 0.6147], ["Si", "4a", 0, 0.2048, 0.443], ["Si", "4a", 0, 0.4326, 0.9279], ["Si", "4a", 0, 0.4358, 0.0994], ["P", "4a", 0, 0.0003, 0.6423], ["P", "4a", 0, 0.1138, 0.3497], ["P", "4a", 0, 0.231, 0.9001], ["P", "4a", 0, 0.3104, 0.6447], ["P", "4a", 0, 0.3445, 0.1928], ["P", "4a", 0, 0.4588, 0.3975]]}}, "measured": ["Measured at an unlisted temperature: a = 3.526 Å, b = 20.563 Å and c = 13.666 Å (Li et al., CrystEngComm, 2017; COD 7229436). The relaxed volume is 5.7% larger. In the measured cell, the relaxed fractional coordinates put every atom within 0.16 Å of its measured place."], "notes_on_the_results": {"notes": ["Relaxed SiP: space group Cmc2_1, 24 atoms in the primitive cell, 21.82 Å³ per atom, 2.25 g/cm³", "Neighbours: Si1, Si2, Si3, Si4, Si5 and Si6 have 3 P at 2.26 to 2.29 Å and 1 Si at 2.34 to 2.35 Å [SiP₃, with angles of 101 to 115°]. P1, P2, P3, P4, P5 and P6 have 3 Si at 2.26 to 2.29 Å.", "The strongest bonds, judged by their lengths, form layers, and the shortest contact between those is P–P at 4.01 Å.", "Formation energy: −0.188 eV per atom, from Si (space group Fd-3m) and black P (space group Cmce; measured enthalpies usually start from red P or else from white P, which lies higher).", "Magnetism: no moments.", "r²SCAN had relaxed the crystal to 21.84 Å³ per atom.", "Band gap (r²SCANh): 2.17 eV, indirect, from a point near k = (0.08, 0.07, 0) to a point near k = (0.35, 0.93, 0). The least direct gap is 2.27 eV, at Γ. On this structure r²SCAN's gap is 1.68 eV, and its least direct gap is 1.78 eV. Here k is in the reciprocal axes of the conventional cell."]}, "run_times": {"this_calculation": ["r²SCAN single point, 2 runs (24 atoms, 20 k-points): 8 s and 2.4 min (spin-polarised) on 4 vCPUs.", "r²SCAN single point (24 atoms, 135 k-points): 8 s on 16 vCPUs (AMD EPYC).", "r²SCAN relaxation, 2 runs (24 atoms): 27 s (20 k-points, 6 steps) and 29 s (135 k-points, 2 steps) on 16 vCPUs (AMD EPYC).", "r²SCANh relaxation (24 atoms, 20 k-points, 5 steps): 6.2 min on 16 vCPUs (AMD EPYC).", "r²SCAN single point with band energies, 3 runs (24 atoms, 20 k-points): from 13 s (bands at 38 k-points) to 25 s (bands at 68 k-points) on 16 vCPUs (AMD EPYC), summing to 55 s.", "r²SCANh single point with band energies (24 atoms, 20 k-points, bands at 3 k-points): 2.4 min on 16 vCPUs (AMD EPYC).", "Together these used 3.0 vCPU-hours."]}}